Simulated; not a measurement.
{"formula": "SiO2", "space_group": "I-42d", "property": "core-level shift in X-ray photoemission", "of": {"line": "Si 2p", "reference": "silicon, in space group 227"}, "method": {"name": "r²SCAN without spin–orbit coupling, with a core electron taken out of one atom in a supercell of 48 atoms, and the valence electrons relaxed (ΔSCF). Our own script subtracts the reference crystal's result", "program": "VASP 6.6.1, with our DFT code and pydefect 0.10.1 for a charged supercell's images", "known_error": "In our tests on 16 lines of oxides with a gap, 11 shifts were 0.4 to 1.5 eV above the measured ones, by 1.1 on average, and the others, which were Ti's and those of the narrow-gap Bi₂O₂Se, were up to 0.8 below them."}, "notes": ["The hole leaves the supercell charged. The screening part includes a correction of +1.08 eV for its periodic images, with the electrons' permittivity of 2.1 to 2.2 that our DFT code gives in r²SCAN.", "Where Si is bonded to oxygen or fluorine, as here, its line is less sure than usual. In our tests on oxides, a second code's shifts differed from VASP's by 0.3 to 0.5 eV.", "Counted from the valence band's top, as the known error's measurements of such crystals are too, a shift tells as much of that top as of the atom's charge. Counted from the Fermi level, as most spectra are, the line would lie higher by up to that top's real distance from the conduction band. The top is r²SCAN's, whose error differs between kinds of state, so a small shift between two crystals with unlike tops may be the functional's.", "The reference is counted from its valence band's top, so the shift is higher than it would be from its Fermi level, by up to its gap. The reference's hole is corrected for its periodic images, and that is subtracted with it.", "A positive shift is a higher binding energy than the reference's. The initial-state part is from the level's depth in the ground state, and the screening part is positive where the hole is screened less well than in the reference. Satellites, vibrations and surfaces are left out.", "The level's depth is from the crystal's own cell, and the screening part from two runs of the supercell with the same settings, with the hole and without. There the hole's atom is a species of its own, and the others may have softer PAW files.", "The reference was calculated at its measured structure.", "The remaining notes are on the crystal's structure and ground state.", "A real form can lie above another if it is made at high pressure or temperature. DFT can also misrank two forms, as r²SCAN puts rutile above anatase, and hcp Co above bcc.", "The gap in r²SCAN is typically 20 to 30% too narrow, by our tests."], "caution": "The crystal's structure or ground state is in some doubt; see the notes after the results.", "structure": {"cell": {"a": 4.951, "c": 7.315}, "sites": [["Si", "4a", 0, 0, 0], ["O", "8d", 0.0972, 0.25, 0.125]], "relaxed_in": "r²SCAN", "starting_structure": "a calculated one from the Materials Project"}, "values": {"binding_energy_from_the_valence_band_top_eV": 99.93, "binding_energy_shift_eV": 1.14, "initial_state_part_eV": -1.75, "screening_part_eV": 2.89, "counted_from": "the valence band's top", "reference_counted_from": "the valence band's top"}, "ground_state": {"method": "r²SCAN", "program": "our DFT code", "energy_above_hull_meV_per_atom": 6, "magnetic_order": "none"}, "notes_on_the_results": {"notes": ["The remaining notes are on the crystal's structure and ground state.", "The crystal lies 6 meV per atom above another structure of this formula, a measured one (COD 9005017) in space group P3_221."]}, "run_times": {"this_property": ["Our DFT code, r²SCAN DFPT permittivity and Born charges with their ground state, 2 runs (further k-points of its own for the field's response): 3 s (2 atoms, 9×9×9 k-mesh) and 9 s (6 atoms, 5×5×5 k-mesh) on 4 vCPUs (AMD EPYC).", "pydefect, image-charge correction, 2 runs: 2 s each on 4 vCPUs.", "Its runs, timed or not, include those on its reference."]}}